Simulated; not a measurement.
{"material": "amorphous SiO₂/largely crystalline HfO₂ with an oxide layer of 50% Y and 50% Zr", "family": "dipole layers between amorphous silica and largely crystalline hafnia", "design": {"dopant": "Y", "codopant": "Zr", "share": 50}, "added_cations_1e14_per_cm2": {"Y": 3.63, "Zr": 3.63}, "method": "Learned potentials made this structure. NEP89 quenched the two films, and PET-MAD relaxed them, and then, with every mass set to 25 u, melted the middle of the stack at 5000 K, held it at 3200 K for 4.5 ps, cooled it to 1400 K in 9 ps and then to 100 K, and relaxed it. r²SCAN at 500 eV (PAW, Γ point, dipole correction) then relaxed it for up to 12 steps, towards 0.12 eV/Å. Atoms tagged 0 stayed where the potentials put them, and those tagged 2 moved as one body. The undoped stacks' and crystalline oxides' values were calculated beforehand in the DFT code, with the same PAW files. A threshold shift is the vacuum step of a blank, which is the same stack with a layer of HfO₂, less this stack's.", "check_against_measurements": "This method missed its check: for six elements, differences between mean shifts were 0.32 V off, where 0.25 was allowed and predicting no change gives 0.44. That supports a large change's direction, and not its size. The other quantities are unchecked. Measured with Y alone, in other stacks: −0.14 V for 0.1 nm of its oxide, and −0.22 V for 0.7 nm (Zheng et al., IEEE Transactions on Electron Devices, 2022). No measured shift was compared for Zr.", "limits": "There is no silicon channel, gate metal or fixed charge, and the layer was put at the interface by hand. The potentials have no explicit long-range electrostatics. PET-MAD's energies favour large dipoles more than r²SCAN's do, so it probably exaggerates differences between layers. The slab's free faces can set its gap. The melt's height is fixed by an assumed volume for each oxide, which the added thickness mostly repeats.", "note": "This is one small glass. Its step scatters from glass to glass by 0.6 to 1.2 V, depending on the layer, so only the mean of many is a prediction. A state's shares are as the DFT code divides it among the atoms, and another division would give other shares.", "zero_of_the_shifts": "The blank only adds HfO₂ to HfO₂, which should shift nothing, yet its vacuum step lies 0.26 ± 0.05 V from that of the stack with no layer, for an unknown cause. So the zero of these shifts is unsure by about that much, and those from the blank were mostly more negative than the measured ones.", "threshold_shift_of_all_cells_V": {"mean": -0.286, "standard_error": 0.068, "cells": 128, "mean_from_the_stack_with_no_layer": -0.021}, "r2SCAN": {"vacuum_step_hafnia_less_silica_eV": -1.183, "slab_gap_eV": 4.429, "highest_filled_state_shares": {"O": 0.95, "Si": 0.0, "Hf": 0.04, "Zr": 0.0, "Y": 0.0}, "lowest_empty_state_shares": {"O": 0.38, "Si": 0.01, "Hf": 0.25, "Zr": 0.32, "Y": 0.04}, "threshold_shift_V": 0.218, "largest_force_left_eV_per_angstrom": 0.119, "dopants": {"Y": {"effective_coordination_number": 5.06, "oxygen_bond_angstrom": 2.242, "share_of_its_oxygens_on_Si": 0.47, "share_of_its_oxygens_on_Hf": 0.53}, "Zr": {"effective_coordination_number": 5.17, "oxygen_bond_angstrom": 2.06, "share_of_its_oxygens_on_Si": 0.4, "share_of_its_oxygens_on_Hf": 0.6}}, "Si_O_Si_bridges": 39, "oxygens_on_one_Si": 18, "O_O_bonds": 0}, "HSE06_on_that_structure": {"vacuum_step_hafnia_less_silica_eV": -1.24, "slab_gap_eV": 5.546}, "structure_from_the_learned_potentials": {"cell_angstrom": [10.5, 10.5, 29.0], "elements": "O Si Si Si O O O Si O O O O O O O Si O O Si Si O O Si O O Si O O Si O Si O Si O Si O O O Si O O O O O Si Si O O O Si O O O O Si O O Si O O O O O Si O Si O Si Si Si O O O O Hf O O O Hf Hf O Hf O Hf Hf O O Hf O O O O Hf O O O O Hf Hf O O O Hf O O Hf O O O O Hf O Hf Hf O O Hf Hf Hf O O O O O O O O O Hf O O Hf Hf Hf Hf O O O O Hf O O O O O O Zr O Y O O O O O Zr O O O O Zr O Zr Y O Y Y", "tags": "0001010110010101001110110111000101111000000100001001010101111010110001011212121111122222121211121222222211212221121212112122121111212212112221111111111111111111111111", "positions_angstrom": [[7.743, 0.365, 5.488], [9.655, 6.299, 8.107], [7.18, 1.645, 6.364], [6.331, 0.206, 14.314], [1.966, 5.513, 5.691], [2.838, 4.116, 9.607], [10.245, 7.582, 7.322], [2.247, 9.147, 10.225], [3.787, 8.929, 10.653], [6.762, 8.245, 5.294], [7.498, 1.3, 7.942], [9.689, 1.1, 10.433], [8.402, 5.485, 7.457], [8.53, 7.542, 16.034], [0.429, 5.288, 8.029], [8.806, 2.256, 11.164], [3.124, 0.401, 6.715], [3.268, 7.054, 7.453], [8.53, 9.154, 16.054], [1.978, 3.939, 10.937], [6.182, 8.046, 11.221], [9.973, 4.476, 5.737], [4.684, 7.564, 10.89], [1.486, 1.079, 16.185], [5.882, 6.712, 7.282], [9.679, 4.461, 11.33], [8.592, 8.835, 11.842], [7.144, 10.171, 10.084], [1.796, 0.036, 7.585], [5.55, 1.588, 6.164], [4.544, 6.226, 8.04], [1.41, 7.967, 11.034], [3.195, 3.532, 8.132], [9.406, 6.812, 9.607], [2.449, 4.341, 13.852], [1.547, 10.473, 10.823], [8.853, 3.615, 10.187], [1.057, 1.199, 8.479], [6.973, 10.341, 8.49], [4.412, 6.795, 5.155], [4.245, 4.676, 7.657], [9.366, 8.758, 5.303], [4.045, 2.17, 8.24], [2.856, 4.1, 12.29], [7.913, 9.271, 5.883], [8.308, 4.665, 6.06], [7.144, 5.593, 5.256], [2.264, 9.379, 8.63], [2.746, 5.933, 14.35], [2.872, 6.86, 5.875], [5.365, 10.351, 8.132], [4.684, 6.579, 9.606], [7.734, 9.245, 7.532], [7.105, 9.652, 15.344], [6.051, 6.814, 5.67], [1.37, 2.469, 10.82], [7.751, 3.126, 6.034], [7.096, 9.354, 11.506], [0.914, 7.638, 16.248], [9.798, 9.758, 15.267], [8.902, 5.664, 12.024], [1.903, 3.441, 7.119], [2.432, 9.088, 14.205], [0.908, 4.65, 6.596], [0.699, 4.977, 10.99], [0.52, 2.4, 16.424], [0.64, 10.018, 6.614], [0.274, 8.526, 6.123], [4.538, 0.976, 7.282], [0.774, 1.188, 10.091], [1.712, 7.989, 5.485], [7.617, 1.928, 12.123], [8.694, 4.044, 20.039], [2.144, 5.759, 22.024], [9.781, 2.216, 19.784], [10.117, 2.264, 21.817], [5.721, 6.914, 15.552], [2.144, 9.26, 22.027], [4.522, 2.249, 19.737], [4.769, 5.774, 19.619], [3.564, 3.682, 14.871], [9.84, 5.792, 19.615], [0.803, 7.608, 20.116], [3.61, 9.258, 23.424], [6.274, 0.515, 22.322], [7.39, 2.267, 22.025], [4.862, 5.765, 21.84], [6.274, 7.513, 22.323], [0.654, 9.389, 18.167], [4.905, 0.512, 23.797], [6.218, 5.716, 18.221], [7.72, 4.015, 23.841], [9.82, 9.123, 19.701], [5.979, 3.947, 20.16], [0.726, 3.907, 20.108], [7.387, 9.265, 22.027], [8.481, 9.692, 17.607], [3.61, 2.258, 23.424], [8.867, 2.264, 23.405], [10.159, 7.514, 23.772], [7.719, 0.516, 23.84], [10.115, 5.763, 21.817], [3.609, 5.759, 23.422], [4.862, 9.264, 21.841], [3.531, 7.544, 19.355], [1.973, 0.573, 18.425], [2.462, 7.508, 23.841], [8.705, 0.376, 19.965], [2.462, 4.009, 23.84], [4.905, 7.51, 23.798], [1.03, 0.509, 22.305], [5.698, 9.591, 18.036], [1.217, 9.538, 15.703], [1.03, 4.008, 22.302], [3.476, 4.001, 20.02], [2.462, 0.508, 23.845], [1.884, 7.639, 18.093], [8.867, 5.762, 23.405], [2.022, 4.007, 18.5], [3.662, 5.046, 17.828], [10.16, 4.01, 23.773], [8.794, 7.465, 19.556], [10.157, 0.513, 23.773], [4.905, 4.012, 23.799], [5.887, 7.513, 20.256], [4.863, 2.265, 21.841], [6.004, 0.523, 20.21], [6.726, 1.723, 14.734], [4.762, 9.139, 19.771], [1.218, 3.873, 16.545], [2.145, 2.257, 22.026], [7.365, 5.928, 16.304], [1.029, 7.51, 22.302], [8.866, 9.263, 23.405], [7.286, 3.932, 18.595], [7.389, 5.764, 22.026], [0.96, 5.822, 18.302], [8.717, 5.202, 17.763], [7.72, 7.513, 23.839], [6.274, 4.014, 22.323], [10.115, 9.263, 21.817], [0.51, 2.17, 18.126], [0.786, 0.624, 20.15], [6.452, 10.12, 12.809], [4.818, 0.201, 14.955], [2.852, 9.619, 17.226], [4.224, 5.585, 15.94], [5.84, 2.196, 18.115], [4.886, 2.329, 15.993], [9.669, 2.311, 15.634], [5.981, 4.259, 16.1], [3.177, 2.26, 18.063], [3.978, 6.867, 12.146], [0.37, 7.064, 13.316], [7.229, 0.52, 18.549], [9.776, 3.122, 12.307], [8.504, 5.026, 14.95], [3.407, 7.241, 16.684], [8.35, 2.216, 18.256], [2.291, 7.531, 13.027], [0.889, 4.191, 14.05], [9.834, 7.364, 11.488], [0.065, 5.786, 15.3], [3.492, 0.355, 19.751], [4.772, 8.861, 16.198], [8.403, 3.005, 14.09]]}, "structure_after_r2SCAN": {"cell_angstrom": [10.5, 10.5, 29.0], "elements": "O Si Si Si O O O Si O O O O O O O Si O O Si Si O O Si O O Si O O Si O Si O Si O Si O O O Si O O O O O Si Si O O O Si O O O O Si O O Si O O O O O Si O Si O Si Si Si O O O O Hf O O O Hf Hf O Hf O Hf Hf O O Hf O O O O Hf O O O O Hf Hf O O O Hf O O Hf O O O O Hf O Hf Hf O O Hf Hf Hf O O O O O O O O O Hf O O Hf Hf Hf Hf O O O O Hf O O O O O O Zr O Y O O O O O Zr O O O O Zr O Zr Y O Y Y", "tags": "0001010110010101001110110111000101111000000100001001010101111010110001011212121111122222121211121222222211212221121212112122121111212212112221111111111111111111111111", "positions_angstrom": [[7.743, 0.365, 5.488], [9.655, 6.299, 8.107], [7.18, 1.645, 6.364], [6.108, -0.091, 14.224], [1.966, 5.513, 5.691], [2.778, 4.079, 9.586], [10.245, 7.582, 7.322], [2.24, 9.087, 10.219], [3.792, 8.888, 10.631], [6.762, 8.245, 5.294], [7.498, 1.3, 7.942], [9.64, 1.067, 10.348], [8.402, 5.485, 7.457], [8.307, 7.222, 15.914], [0.429, 5.288, 8.029], [8.701, 2.218, 11.01], [3.124, 0.401, 6.715], [3.268, 7.054, 7.453], [8.24, 8.828, 15.943], [1.937, 3.857, 10.911], [6.233, 7.95, 11.079], [9.973, 4.476, 5.737], [4.697, 7.527, 10.867], [1.1, 0.7, 16.02], [5.882, 6.712, 7.282], [9.617, 4.394, 11.302], [8.594, 8.81, 11.845], [7.167, 10.135, 10.061], [1.796, 0.036, 7.585], [5.55, 1.588, 6.164], [4.544, 6.226, 8.04], [1.442, 7.863, 11.001], [3.195, 3.532, 8.132], [9.394, 6.814, 9.596], [2.408, 4.178, 13.753], [1.46, 10.376, 10.815], [8.839, 3.6, 10.083], [1.057, 1.199, 8.479], [6.973, 10.341, 8.49], [4.412, 6.795, 5.155], [4.245, 4.676, 7.657], [9.366, 8.758, 5.303], [4.045, 2.17, 8.24], [2.895, 4.045, 12.203], [7.913, 9.271, 5.883], [8.308, 4.665, 6.06], [7.144, 5.593, 5.256], [2.264, 9.379, 8.63], [2.744, 5.721, 14.299], [2.872, 6.86, 5.875], [5.365, 10.351, 8.132], [4.633, 6.518, 9.611], [7.734, 9.245, 7.532], [6.819, 9.313, 15.233], [6.051, 6.814, 5.67], [1.353, 2.375, 10.867], [7.751, 3.126, 6.034], [7.099, 9.266, 11.437], [0.678, 7.241, 16.062], [9.501, 9.436, 15.163], [8.866, 5.625, 11.969], [1.903, 3.441, 7.119], [2.43, 8.747, 14.275], [0.908, 4.65, 6.596], [0.653, 4.879, 10.988], [0.141, 2.03, 16.212], [0.64, 10.018, 6.614], [0.274, 8.526, 6.123], [4.538, 0.976, 7.282], [0.74, 1.129, 10.084], [1.712, 7.989, 5.485], [7.425, 1.861, 11.845], [8.148, 3.655, 19.788], [1.613, 5.359, 21.807], [9.241, 1.864, 19.556], [9.586, 1.864, 21.6], [5.451, 6.585, 15.422], [1.614, 8.86, 21.81], [4.0, 1.863, 19.549], [4.27, 5.4, 19.452], [3.399, 3.419, 14.808], [9.316, 5.404, 19.412], [0.294, 7.221, 19.897], [3.08, 8.858, 23.207], [5.744, 0.115, 22.105], [6.859, 1.866, 21.808], [4.331, 5.364, 21.623], [5.744, 7.113, 22.106], [0.222, 8.974, 17.947], [4.374, 0.112, 23.58], [5.637, 5.394, 17.941], [7.19, 3.615, 23.624], [9.324, 8.766, 19.462], [5.456, 3.574, 19.898], [0.182, 3.523, 19.91], [6.856, 8.865, 21.81], [8.116, 9.322, 17.502], [3.079, 1.858, 23.207], [8.336, 1.863, 23.188], [9.628, 7.114, 23.555], [7.188, 0.116, 23.623], [9.585, 5.363, 21.6], [3.078, 5.358, 23.205], [4.331, 8.864, 21.624], [3.007, 7.146, 19.303], [1.493, 0.19, 18.258], [1.931, 7.108, 23.623], [8.187, 0.019, 19.79], [1.932, 3.608, 23.623], [4.375, 7.11, 23.58], [0.5, 0.109, 22.088], [5.251, 9.204, 17.824], [0.925, 9.148, 15.57], [0.499, 3.608, 22.085], [2.918, 3.57, 19.908], [1.931, 0.108, 23.628], [1.44, 7.229, 17.984], [8.336, 5.362, 23.188], [1.522, 3.612, 18.352], [3.19, 4.616, 17.747], [9.63, 3.61, 23.556], [8.301, 7.099, 19.374], [9.627, 0.113, 23.556], [4.375, 3.612, 23.581], [5.401, 7.124, 20.036], [4.332, 1.865, 21.624], [5.5, 0.12, 20.003], [6.486, 1.417, 14.65], [4.275, 8.747, 19.549], [0.85, 3.49, 16.328], [1.614, 1.857, 21.809], [7.128, 5.635, 16.101], [0.499, 7.11, 22.085], [8.335, 8.863, 23.188], [6.723, 3.553, 18.287], [6.858, 5.364, 21.808], [0.472, 5.426, 18.094], [8.24, 4.862, 17.615], [7.189, 7.113, 23.622], [5.744, 3.614, 22.106], [9.584, 8.863, 21.6], [0.016, 1.81, 17.906], [0.256, 0.222, 19.922], [6.346, 9.973, 12.702], [4.571, -0.089, 14.779], [2.448, 9.238, 17.097], [4.053, 5.24, 16.028], [5.336, 1.782, 17.93], [4.595, 1.935, 15.828], [9.35, 2.003, 15.324], [5.866, 3.805, 16.073], [2.674, 1.878, 17.922], [4.066, 6.854, 12.173], [0.332, 6.956, 13.262], [6.739, 0.128, 18.368], [9.582, 3.032, 12.246], [8.259, 4.77, 14.739], [3.167, 6.867, 16.716], [7.835, 1.835, 18.015], [2.292, 7.291, 12.991], [0.842, 4.055, 13.814], [9.821, 7.321, 11.473], [-0.157, 5.44, 15.112], [2.994, -0.045, 19.58], [4.35, 8.503, 15.942], [8.013, 2.772, 13.896]]}, "run_times": ["melt and quench of 2 cells with the learned potential PET-MAD, 64 runs (166 atoms): 2,063 to 6,118 s each on 4 vCPUs (AMD EPYC, Intel Xeon).", "r²SCAN relaxation, 128 runs (166 atoms): 125 to 1,102 s each on 16 vCPUs (AMD EPYC, Intel Xeon).", "HSE06 single point, 4 runs (166 atoms): 423 to 1,475 s each on 16 vCPUs (AMD EPYC, Intel Xeon)."]}